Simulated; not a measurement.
{"formula": "Ca2Ag3InGa4", "space_group": "P-4m2", "property": "plasma frequency and Fermi velocity", "method": {"name": "r²SCAN", "program": "The DFT code and BoltzTraP2 26.3.1", "known_error": "In our tests on 28 metals, its plasma frequencies missed the measured ones by 13% in the median and were mostly too high, most of all in the magnets Fe and FeSn, at 1.7 and 2.6 times the measured."}, "notes": ["BoltzTraP2 interpolated the bands from 616 irreducible k-points. The sums over the Fermi surface are at 300 K, without spin–orbit coupling. The plasma frequency is Drude's, unscreened. All electrons are taken to have one mean free path λ, which isn't calculated. Correlations that make electrons heavier are left out."], "structure": {"cell": {"a": 4.277, "c": 11.535}, "sites": [["Ca", "2g", 0, 0.5, 0.2555], ["Ag", "1a", 0, 0, 0], ["Ag", "2g", 0, 0.5, 0.6346], ["In", "1b", 0.5, 0.5, 0], ["Ga", "1c", 0.5, 0.5, 0.5], ["Ga", "1d", 0, 0, 0.5], ["Ga", "2g", 0, 0.5, 0.8532]], "relaxed_in": "r²SCAN", "starting_structure": "a calculated one from the Alexandria database"}, "values": {"plasma_frequency_eV": 5.73, "rms_fermi_velocity_1e5_m_per_s": 8.27, "resistivity_times_mean_free_path_1e-16_ohm_m2": 12.7, "lowest_plasma_frequency_eV": 4.97, "highest_plasma_frequency_eV": 6.08, "resistivity_times_mean_free_path_along_best_axis_1e-16_ohm_m2": 11.0, "resistivity_times_mean_free_path_along_worst_axis_1e-16_ohm_m2": 18.0}, "ground_state": {"method": "r²SCAN", "program": "dft", "energy_above_hull_meV_per_atom": 67, "magnetic_order": "none"}, "notes_on_the_results": {"notes": ["The plasma frequency is 6.08 eV in the ab plane and 4.97 along c, with a root mean square of 5.73. On their own k-mesh, these sums have 0.39 states per eV and atom at the Fermi level.", "The resistivity times λ is 11.0 × 10⁻¹⁶ Ω m² in the ab plane and 18.0 along c, with a harmonic mean of 12.7."]}, "run_times": {"this_property": ["r²SCAN single point with band energies (10 atoms, 200 k-points, bands at 50 k-points): 29 s on 4 vCPUs (AMD EPYC).", "r²SCAN single point with band energies, 6 runs (10 atoms, 200 k-points): from 15 s (bands at 105 k-points) to 36 s (bands at 320 k-points) on 16 vCPUs, summing to 3.0 min.", "BoltzTraP2, band interpolation and Boltzmann transport, 4 runs (10 atoms, 7 bands): from 9 s (50 irreducible k-points) to 12 s (616 irreducible k-points) on 4 vCPUs (AMD EPYC), summing to 42 s.", "Together these used 52 vCPU-minutes."]}}